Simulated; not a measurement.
{"formula": "NiPtZn2", "space_group": "I4/mmm", "property": "relaxed structure and formation energy", "method": {"name": "r²SCAN", "program": "our DFT code", "known_error": "On alloys and other crystals with few anions or none in our tests, it missed measured formation enthalpies by 0.05 eV per atom and volumes by 1.5% on average. Its competing phases and elements may have used one too. Put on one zero, their energies agreed within 0.13 meV per atom in nine of ten, but about one magnetic run in fifty ended in another state."}, "notes": ["A learned potential took the relaxation's first steps, and DFT finished it. No distortion of lower symmetry was looked for, except any that an order of spins or orbitals brings, so the crystal may be unstable against one.", "The values with spin–orbit coupling rest on a further run, with no atom moved. All the others leave it out. In our tests on six compounds, our DFT code and VASP differed by 0.01 eV per atom on average in the coupling's effect on the formation energy.", "The hull is built from a list of measured and predicted phases of these elements, in the same method. Most of those were relaxed by a learned potential and then loosely by DFT, which in a few left the potential's cell as it was.", "In our tests the cohesive energies of 22 transition metals missed by 0.4 eV per atom on average, and a compound carries its elements' errors in proportion.", "The states at the Fermi level are averaged over about 0.1 eV.", "The formation energy is relative to ferromagnetic fcc Ni, fcc Pt and hcp Zn."], "values": {"formation_energy_eV_per_atom": -0.454, "energy_above_hull_meV_per_atom": 0, "cohesive_energy_eV_per_atom": 3.77, "band_gap_eV": 0.0, "states_at_fermi_level_per_eV_per_atom": 0.28, "unenhanced_sommerfeld_coefficient_mJ_per_K2_per_mol_of_atoms": 0.66, "density_g_per_cm3": 12.31, "volume_Å3_per_atom": 12.97, "magnetic_order": "none", "formation_energy_with_spin_orbit_eV_per_atom": -0.44, "band_gap_with_spin_orbit_eV": 0.0, "states_at_fermi_level_with_spin_orbit_per_eV_per_atom": 0.29, "dimensions_of_bonding": 3, "is_polar": false, "nearest_neighbours_Å": {"Ni–Zn": 2.59, "Pt–Zn": 2.59}, "neighbours": {"Ni": "8 Zn at 2.59 Å and 4 Pt at 2.75 Å [cuboctahedron]", "Pt": "8 Zn at 2.59 Å and 4 Ni at 2.75 Å [cuboctahedron]", "Zn": "4 Ni at 2.59 Å, 4 Pt at 2.59 Å and 4 Zn at 2.75 Å [cuboctahedron]"}, "shortest_distances_of_other_pairs_Å": {"Ni–Ni": 3.89, "Pt–Pt": 3.89}, "lowest_mixture_of_other_formulas": [{"formula": "NiZn", "space_group": "P4/mmm", "share_of_atoms": 0.5, "formation_energy_eV_per_atom": -0.254, "structure_is_from": "the Materials Project"}, {"formula": "PtZn", "space_group": "P4/mmm", "share_of_atoms": 0.5, "formation_energy_eV_per_atom": -0.632, "structure_is_from": "the Materials Project"}], "energy_above_that_mixture_meV_per_atom": -11}, "structure": {"cell": {"a": 3.891, "c": 6.853}, "sites": [["Ni", "2a", 0, 0, 0], ["Pt", "2b", 0, 0, 0.5], ["Zn", "4d", 0, 0.5, 0.25]], "relaxed_in": "r²SCAN", "before_relaxation": {"source": "a calculated one from the Open Quantum Materials Database", "space_group": "I4/mmm", "cell": {"a": 3.888, "c": 7.078}, "sites": [["Ni", "2a", 0, 0, 0], ["Pt", "2b", 0, 0, 0.5], ["Zn", "4d", 0, 0.5, 0.25]]}}, "notes_on_the_results": {"notes": ["Another structure of this formula, one built by analogy in space group Fm-3m, lies 31 meV per atom above the crystal.", "The relaxed crystal is itself among the listed phases, one from OQMD.", "No lower state came from starting with parallel spins."]}, "run_times": {"relaxation_and_ground_state": ["The learned potential PET-OMat, first guess at the structure, which DFT may not use (4 atoms): 8 s on 4 vCPUs (AMD EPYC).", "Our DFT code, r²SCAN single point, 4 runs (4 atoms): from 7 s (200 k-points, spin-polarised) to 8 s (600 k-points, spin-polarised, light settings) on 4 vCPUs (AMD EPYC), summing to 30 s.", "Our DFT code, r²SCAN relaxation (4 atoms, 800 k-points, 5 steps): 11 s on 4 vCPUs (AMD EPYC).", "Our DFT code, r²SCAN relaxation (4 atoms, 4,000 k-points, 4 steps): 11 s on 16 vCPUs (AMD EPYC).", "Our DFT code, r²SCAN single point with band energies (4 atoms, 800 k-points, bands at 336 k-points): 15 s on 4 vCPUs (AMD EPYC).", "Our DFT code, r²SCAN single point with density of states (4 atoms, 15×15×15 k-mesh): 16 s on 4 vCPUs (AMD EPYC).", "Our DFT code, r²SCAN+SOC single point with density of states (4 atoms, 15×15×15 k-mesh): 17 s on 16 vCPUs (AMD EPYC).", "Together these used 13 vCPU-minutes."]}}